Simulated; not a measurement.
{"formula": "NaMg(SO4)F", "space_group": "C2/c", "property": "surface energy and band edges", "of": {"face": "(1 1 0)", "termination": "O, with NaSO at 1.33 Å beneath it as cut"}, "method": {"name": "r²SCAN on a slab, with HSE06 for the band edges that are marked so", "program": "dft", "known_error": "In our tests on ten faces, ionisation energies were on average 0.4 eV off in HSE06 and 0.8 in r²SCAN, and up to 1.1 and 1.7 too low (MgO), and seven faces' affinities 0.3 and 0.4 eV off on average, and up to 0.9 and 1.2; the surface energy is untested."}, "notes": ["The band edges are the crystal's own, and leave out the face's states in the gap.", "The cut isn't flat, but goes round some atoms.", "The cut breaks 16.2 Na–O (2.41 to 2.49 Å) and 5.4 Mg–O (2.11 Å) bonds per nm², for the two new faces together.", "The slab is bare and stoichiometric. A learned potential (PET-OMat) chose its cut and starting positions, from which r²SCAN relaxed it, with its middle held. A reconstruction may have been missed.", "The remaining notes are on the crystal's structure and ground state.", "The gap in r²SCAN is typically 20 to 30% too narrow, by our tests."], "caution": "Some of these results are doubtful; see the notes after them.", "structure": {"cell": {"a": 6.633, "b": 8.569, "c": 7.043, "beta": 114.13}, "sites": [["Na", "4e", 0, 0.3305, 0.25], ["Mg", "4a", 0, 0, 0], ["S", "4e", 0, 0.677, 0.25], ["O", "8f", 0.0994, 0.2238, 0.638], ["O", "8f", 0.1697, 0.4252, 0.9015], ["F", "4e", 0, 0.0791, 0.25]], "relaxed_in": "r²SCAN", "starting_structure": "a calculated one from the Materials Project", "slab": {"atoms": 80, "thickness_A": 24.7, "surface_cell": {"a": 5.42, "b": 7.04, "gamma": 104.5}}}, "values": {"surface_energy_J_per_m2": 0.59, "ionisation_energy_eV": 8.47, "electron_affinity_eV": 1.77, "ionisation_energy_hse06_eV": 9.36, "electron_affinity_hse06_eV": 1.48, "gap_at_face_eV": 5.51, "filled_surface_states_above_valence_top_eV": 1.05, "empty_surface_states_below_conduction_bottom_eV": 0.14, "tensile_surface_stress_averaged_over_directions_N_per_m": 0.9, "outer_atoms_move_out_from_slab_middle_A": {"O": -0.22}}, "ground_state": {"method": "r²SCAN", "program": "dft", "energy_above_hull_meV_per_atom": 0, "magnetic_order": "none"}, "notes_on_the_results": {"notes": ["The gap is wider than any in our tests, so the band edges may be off by more than in those."]}, "run_times": {"this_property": ["The learned potential PET-OMat, first guess at the structure, which DFT may not use (16 atoms): 8 s on 4 vCPUs (AMD EPYC).", "The learned potential PET-OMat, screening and relaxations of candidate slabs, 3 runs (at most 128 atoms): from 2.4 min (1 face) to 17 min (14 faces) on 16 vCPUs (AMD EPYC), summing to 24 min.", "r²SCAN relaxation in a fixed cell, 6 runs (cell with vacuum): from 33 s (64 atoms, 6 k-points, 6 steps) to 82 s (96 atoms, 6 k-points, 5 steps) on 16 vCPUs (Intel Xeon), summing to 5.3 min.", "r²SCAN single point, 8 runs (cell with vacuum): from 11 s (48 atoms, 6 k-points) to 70 s (96 atoms, 9 k-points) on 16 vCPUs (Intel Xeon), summing to 4.0 min.", "r²SCAN single point, 4 runs: from 12 s (16 atoms, 60 k-points) to 1.7 min (64 atoms, 4 k-points, cell with vacuum) on 4 vCPUs (Intel Xeon), summing to 2.5 min.", "r²SCAN single point with band energies, 3 runs (cell with vacuum): from 54 s (96 atoms, 9 k-points, bands at 16 k-points) to 1.9 min (80 atoms, 12 k-points, bands at 29 k-points) on 16 vCPUs (Intel Xeon), summing to 4.5 min.", "r²SCAN single point with band energies, 2 runs (16 atoms, bands at 1 k-point): 7 s (30 k-points) and 18 s (45 k-points) on 4 vCPUs (Intel Xeon).", "HSE06 single point, 4 runs: from 8 s (16 atoms, 30 k-points) to 89 s (64 atoms, 4 k-points, cell with vacuum) on 16 vCPUs (Intel Xeon), summing to 3.9 min.", "Together these used 11 vCPU-hours.", "These runs were for 3 cuts of its faces together."]}}